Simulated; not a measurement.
{"formula": "MnTa2O6", "space_group": "Pbcn", "property": "band gap", "method": {"name": "HSE06, without phonons or spin–orbit coupling, but for the values that name the coupling", "program": "dft", "known_error": "In our tests on 44 magnetic insulators of 3d metals, HSE06 missed the measured gap, mostly an edge of absorption, by 0.7 eV on average, and was usually too wide."}, "notes": ["HSE06's band edges were sought on its k-mesh, at points where the ground state's bands lie at or near their edges, and where its own levels pointed to a narrower gap. So a place that symmetry doesn't fix is usually taken from those bands, and is only rough.", "Excitations within a partly filled d shell can absorb light far below this gap.", "That is with the moments along c, and is only an estimate, since a magnet's band edges may be other states in the two methods.", "Coordinates of k are in the reciprocal axes of the conventional cell.", "The remaining notes are on the crystal's structure and ground state.", "A crystal with this formula and space group has been made, but this one began from another, predicted structure, and needn't have the same arrangement of atoms.", "r²SCAN+U can choose the wrong magnetic order, or give one to a crystal that really has none."], "structure": {"cell": {"a": 4.737, "b": 17.238, "c": 5.145}, "sites": [["Mn", "4c", 0, 0.1064, 0.25], ["Ta", "4c", 0, 0.4456, 0.25], ["Ta", "4c", 0, 0.7808, 0.25], ["O", "8d", 0.217, 0.4658, 0.5678], ["O", "8d", 0.2331, 0.1292, 0.6104], ["O", "8d", 0.2376, 0.2123, 0.0725]], "relaxed_in": "r²SCAN+U (U = 1.7 eV on Mn)", "starting_structure": "a calculated one from the Materials Project"}, "values": {"band_gap_eV": 3.21, "gap_type": "indirect", "valence_top_at": "near k = (0.21, 0.08, 0.3)", "conduction_bottom_at": "near k = (0, 0.5, 0.3)", "least_direct_gap_eV": 3.26, "least_direct_gap_at": "near k = (0, 0.5, 0.3)", "band_gap_with_spin_orbit_eV": 3.12, "sizes_of_the_largest_moments_within_atomic_spheres_μB": {"Mn": 4.14}}, "ground_state": {"method": "r²SCAN+U", "program": "dft", "energy_above_hull_meV_per_atom": 8, "band_gap_eV": 2.29, "band_gap_with_spin_orbit_eV": 2.2, "magnetic_order": "antiferromagnetic"}, "notes_on_the_results": {"notes": ["The gap with spin–orbit coupling is HSE06's, less the 0.09 eV that the coupling takes from the gap in r²SCAN+U on this structure.", "The remaining notes are on the crystal's structure and ground state.", "The crystal lies 8 meV per atom above another structure of this formula, a measured one (COD 8103683) in space group Pbcn too but with its atoms arranged differently."]}, "run_times": {"this_property": ["HSE06 single point with band energies (36 atoms, 18 k-points, bands at 10 k-points, spin-polarised): 2.1 min on 16 vCPUs (AMD EPYC)."]}}